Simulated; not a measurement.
{"formula": "SrVOSe2", "space_group": "C2/m", "property": "a calculation that gave no result", "of": {"calculation": "small strains"}, "method": {"name": "small strains, for the crystal as relaxed in r²SCAN", "program": "The DFT code for the ground state"}, "notes": ["The remaining notes are on the crystal's structure and ground state.", "Without a U, r²SCAN can turn an insulating sulfide or selenide with moments into a metal, as r²SCAN did GaV₄S₈ in our tests, though most such metals had no gap in HSE06 either.", "r²SCAN can give a metal moments that are too large, or that the real one lacks, and can choose the wrong order."], "caution": "The crystal's structure or ground state is in some doubt; see the notes after the results.", "structure": {"cell": {"a": 11.821, "b": 3.844, "c": 8.598, "beta": 90}, "sites": [["Sr", "4i", 0.2303, 0, 0.6944], ["V", "2a", 0, 0, 0], ["V", "2d", 0, 0.5, 0.5], ["O", "4i", 0.3537, 0, 0.4488], ["Se", "4i", 0.0467, 0, 0.2968], ["Se", "4i", 0.3651, 0, 0.0358]], "relaxed_in": "r²SCAN", "starting_structure": "a calculated one, made by putting other elements into a structure from the Materials Project or the Crystallography Open Database and relaxing it with the learned potential PET-OMat"}, "ground_state": {"method": "r²SCAN", "program": "dft", "energy_above_hull_meV_per_atom": 98, "magnetic_order": "ferromagnetic", "kind_of_order_is_decided_in_this_method": false}, "notes_on_the_results": {"notes": ["A strained cell's electrons did not reach self-consistency.", "The remaining notes are on the crystal's structure and ground state.", "The magnetic order is undecided, since the lowest states are too close to rank with confidence."]}, "run_times": {"this_calculation": ["r²SCAN relaxation in a fixed cell for the elastic constants, 4 runs (10 atoms, 1,575 k-points, spin-polarised): from 10 min (5 steps) to 14 min (6 steps) on 16 vCPUs (AMD EPYC), summing to 48 min.", "r²SCAN relaxation in a fixed cell for the elastic constants, with its SCF unconverged, 4 runs (10 atoms, 1,575 k-points, spin-polarised, 1 step): 21 to 41 min each on 16 vCPUs (AMD EPYC), summing to 2.1 h.", "Together these used 45 vCPU-hours."]}}